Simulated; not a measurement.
{"formula": "K2Se", "space_group": "Fm-3m", "property": "the gap in a hybrid whose share of exact exchange follows the crystal's screening", "method": {"name": "a dielectric-dependent hybrid, starting from the crystal as relaxed in r²SCAN+rVV10", "program": "dft", "run_in": "DD-r²SCANH with spin–orbit coupling", "in_general": "DD-r²SCANH is r²SCAN with a share 1/ε∞ of exact exchange at every range. Elements beyond Ni bring spin–orbit coupling, except beside some lanthanides. Zero-point motion, narrowing wide gaps by up to 1 eV, is omitted. Allowing for both, over 39 solids (Riemelmoser et al., 2026, Nat. Commun. 17, 8323) its mean error was 0.1 eV for gaps under 4.5 eV and 0.4 above. HSE06 rivals it only below 2 eV. The DFT code gives the permittivity and the levels, and our own scripts find the band edges among them.", "caveats": ["This hybrid has no fitted number, but its authors chose r²SCAN as its base by agreement with measured band gaps, and this crystal may have been among those compared."]}, "notes": ["That share is the inverse of the electronic permittivity, which by perturbation theory in r²SCAN is 3.08."], "structure": {"cell": {"a": 7.628}, "sites": [["K", "8c", 0.25, 0.25, 0.25], ["Se", "4a", 0, 0, 0]], "relaxed_in": "r²SCAN+rVV10", "starting_structure": "a measured one from the Crystallography Open Database"}, "values": {"band_gap_by_DD-r²SCANH_in_eV": 4.22, "excess_of_the_least_direct_gap_over_the_band_gap_by_DD-r²SCANH_in_eV": 0.13, "electronic_permittivity_by_r²SCAN": 3.08}, "notes_on_the_results": {"notes": ["The DFT code calculated the crystal as relaxed in r²SCAN+rVV10, with no atom moved, in the dielectric-dependent hybrid DD-r²SCANH, which here is r²SCAN with 32.5% exact exchange at every range.", "Band gap in DD-r²SCANH, with spin–orbit coupling: 4.22 eV, indirect, from X to Γ. The least direct gap is 4.34 eV, at Γ. Without the coupling the band gap is 4.32 eV."]}, "run_times": {"this_calculation": ["r²SCAN DFPT permittivity and Born charges with their ground state (3 atoms, 5×5×5 k-mesh, 6×6×6 k-mesh for the field's response in a reduced basis): 60 s on 4 vCPUs (Intel Xeon).", "r²SCAN-based global hybrid single point with band energies (3 atoms, 5×5×5 k-mesh, bands at 4 k-points): 16 s on 16 vCPUs (AMD EPYC).", "r²SCAN+SOC single point with band energies (3 atoms, 4×4×4 k-mesh, with a search for the band edges over many further k-points): 14 s on 4 vCPUs (Intel Xeon).", "r²SCAN-based global hybrid+SOC single point with band energies (3 atoms, 5×5×5 k-mesh, bands at 1 k-point): 27 s on 16 vCPUs (AMD EPYC).", "Together these used 16 vCPU-minutes."]}}